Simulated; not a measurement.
{"material": "amorphous Ga₀.₉La₀.₁O₁.₅ on 4H-SiC", "family": "amorphous insulators on GaN and silicon carbide", "design": {"channel": "4H-SiC", "host": "Ga", "guest": "La", "share": 0.1, "nitrogen": 0}, "what": "one periodic stack of amorphous Ga₀.₉La₀.₁O₁.₅ and 4H-SiC(0001), with two interfaces", "formula": "Ga40La4C120H24O78Si120", "method": "Quenched from the melt with the learned potential PET-MAD, and partly relaxed in r²SCAN with the channel's inner planes held. The barriers use this stack's line-up, HSE06 edges for the channel, and dielectric-dependent PBE0 edges for the vibrating glass. The channel is two mirrored halves, whose backs are capped with hydrogen and face each other across a gap.", "check_against_measurements": {"summary": "Barriers for holes were compared with 18 photoemission values from three groups, mostly of simple oxides on GaN. A change of insulator within one group's values was 0.63 eV off, against 1.03 eV for predicting no change, but among the metal oxides alone it was hardly better than predicting no change. Barriers for electrons failed the same check (1.6 eV off, no better than no change), and oxynitrides, the interface's own dipole and the other properties are unchecked.", "properties": {"barrier for holes": {"bar": "missed, with an error in a change of 0.63 eV, where 0.5 was allowed and predicting no change gives 1.03", "least_change_taken_as_resolved": "0.65 eV"}}, "failed": {"barrier for electrons": "an error in a change of 1.63 eV, against a bar of 0.50 and 1.60 for predicting no change"}}, "known_limit": "Against 12 measured cases on GaN and SiC, ten of this method's conduction edges were within about 0.8 eV, as often high as low. MgO's was about 3 eV too low, and that of an oxide of Al and Ti 1.5 eV too high. So a change in the barrier for electrons between insulators was no better than predicting none.", "caveats": ["By our own rule, a cell is partly crystallised if its cations' strongest Bragg peak is over half a perfect crystal's. Glassy ones have 0.15 to 0.4 of it, and some lie between.", "The hybrid's gaps of these glasses can miss those of real films by about 2 eV either way. Silica's is 9.9 eV against a measured 8.9 (Afanas'ev and Stesmans, 2000), and MgO's barriers on GaN are 2.3 eV for holes and 0.1 for electrons, against a measured 1.2 and 2.8 (Supardan and colleagues, 2019)."], "quench_ps": 14.1, "partly_crystallised": false, "strongest_bragg_peak_of_the_cations": 0.225, "barriers_ev": {"electrons": -0.749, "holes": 2.534}, "r2scan_gap_at_one_k_point_ev": 2.223, "largest_force_left_ev_angstrom": 0.038, "structure_from_learned_potential": {"lattice_angstrom": [[9.228, 5.328, 0.0], [-9.228, 5.328, 0.0], [0.0, 0.0, 45.198]], "sites_fractional": [["Si", 0.9991, 0.4992, 0.6057], ["Si", 0.1647, 0.8317, 0.6059], ["Si", 0.0003, 0.9992, 0.607], ["Si", 0.1659, 0.3342, 0.6045], ["Si", 0.3328, 0.6707, 0.6078], ["Si", 0.3312, 0.1651, 0.6047], ["Si", 0.4971, 0.498, 0.608], ["Si", 0.6653, 0.8363, 0.6067], ["Si", 0.4991, 0.998, 0.606], ["Si", 0.6639, 0.3325, 0.6077], ["Si", 0.839, 0.6657, 0.6083], ["Si", 0.8322, 0.1659, 0.6057], ["C", 0.1645, 0.6658, 0.5924], ["C", 0.3324, 0.9985, 0.5924], ["C", 0.1649, 0.1664, 0.5917], ["C", 0.3336, 0.5023, 0.5931], ["C", 0.4995, 0.8329, 0.5918], ["C", 0.4987, 0.3334, 0.5927], ["C", 0.6678, 0.6661, 0.5953], ["C", 0.8341, 0.0004, 0.5926], ["C", 0.6658, 0.1667, 0.5928], ["C", 0.832, 0.4984, 0.593], ["C", 0.9994, 0.8327, 0.5924], ["C", 0.9985, 0.3329, 0.5922], ["Si", 0.1663, 0.6666, 0.5507], ["Si", 0.3331, 0.9994, 0.5505], ["Si", 0.1661, 0.1664, 0.5503], ["Si", 0.3339, 0.5009, 0.551], ["Si", 0.4998, 0.8331, 0.5506], ["Si", 0.5, 0.3337, 0.5509], ["Si", 0.6669, 0.6664, 0.5518], ["Si", 0.8334, 1.0, 0.5508], ["Si", 0.6663, 0.1666, 0.5509], ["Si", 0.833, 0.5, 0.551], ["Si", 0.9995, 0.8329, 0.5508], ["Si", 0.9996, 0.3332, 0.5503], ["C", 0.1667, 0.5, 0.5368], ["C", 0.3333, 0.8333, 0.5368], ["C", 0.1667, 1.0, 0.5368], ["C", 0.3333, 0.3333, 0.5368], ["C", 0.5, 0.6667, 0.5368], ["C", 0.5, 0.1667, 0.5368], ["C", 0.6667, 0.5, 0.5368], ["C", 0.8333, 0.8333, 0.5368], ["C", 0.6667, 1.0, 0.5368], ["C", 0.8333, 0.3333, 0.5368], ["C", 0.0, 0.6667, 0.5368], ["C", 0.0, 0.1667, 0.5368], ["Si", 0.1667, 0.5, 0.4949], ["Si", 0.3333, 0.8333, 0.4949], ["Si", 0.1667, 1.0, 0.4949], ["Si", 0.3333, 0.3333, 0.4949], ["Si", 0.5, 0.6667, 0.4949], ["Si", 0.5, 0.1667, 0.4949], ["Si", 0.6667, 0.5, 0.4949], ["Si", 0.8333, 0.8333, 0.4949], ["Si", 0.6667, 1.0, 0.4949], ["Si", 0.8333, 0.3333, 0.4949], ["Si", 0.0, 0.6667, 0.4949], ["Si", 0.0, 0.1667, 0.4949], ["C", 0.1667, 0.6667, 0.4809], ["C", 0.3333, 0.0, 0.4809], ["C", 0.1667, 0.1667, 0.4809], ["C", 0.3333, 0.5, 0.4809], ["C", 0.5, 0.8333, 0.4809], ["C", 0.5, 0.3333, 0.4809], ["C", 0.6667, 0.6667, 0.4809], ["C", 0.8333, 0.0, 0.4809], ["C", 0.6667, 0.1667, 0.4809], ["C", 0.8333, 0.5, 0.4809], ["C", 0.0, 0.8333, 0.4809], ["C", 0.0, 0.3333, 0.4809], ["Si", 0.1667, 0.6667, 0.4392], ["Si", 0.3333, 0.0, 0.4392], ["Si", 0.1667, 0.1667, 0.4392], ["Si", 0.3333, 0.5, 0.4392], ["Si", 0.5, 0.8333, 0.4392], ["Si", 0.5, 0.3333, 0.4392], ["Si", 0.6667, 0.6667, 0.4392], ["Si", 0.8333, 0.0, 0.4392], ["Si", 0.6667, 0.1667, 0.4392], ["Si", 0.8333, 0.5, 0.4392], ["Si", 0.0, 0.8333, 0.4392], ["Si", 0.0, 0.3333, 0.4392], ["C", 1.0, 0.5, 0.4254], ["C", 0.1667, 0.8333, 0.4254], ["C", 0.0, 0.0, 0.4254], ["C", 0.1667, 0.3333, 0.4254], ["C", 0.3333, 0.6667, 0.4254], ["C", 0.3333, 0.1667, 0.4254], ["C", 0.5, 0.5, 0.4254], ["C", 0.6667, 0.8333, 0.4254], ["C", 0.5, 1.0, 0.4254], ["C", 0.6667, 0.3333, 0.4254], ["C", 0.8333, 0.6667, 0.4254], ["C", 0.8333, 0.1667, 0.4254], ["Si", 1.0, 0.5, 0.3835], ["Si", 0.1667, 0.8333, 0.3835], ["Si", 0.0, 0.0, 0.3835], ["Si", 0.1667, 0.3333, 0.3835], ["Si", 0.3333, 0.6667, 0.3835], ["Si", 0.3333, 0.1667, 0.3835], ["Si", 0.5, 0.5, 0.3835], ["Si", 0.6667, 0.8333, 0.3835], ["Si", 0.5, 1.0, 0.3835], ["Si", 0.6667, 0.3333, 0.3835], ["Si", 0.8333, 0.6667, 0.3835], ["Si", 0.8333, 0.1667, 0.3835], ["C", 0.1667, 0.6667, 0.3695], ["C", 0.3333, 0.0, 0.3695], ["C", 0.1667, 0.1667, 0.3695], ["C", 0.3333, 0.5, 0.3695], ["C", 0.5, 0.8333, 0.3695], ["C", 0.5, 0.3333, 0.3695], ["C", 0.6667, 0.6667, 0.3695], ["C", 0.8333, 0.0, 0.3695], ["C", 0.6667, 0.1667, 0.3695], ["C", 0.8333, 0.5, 0.3695], ["C", 0.0, 0.8333, 0.3695], ["C", 0.0, 0.3333, 0.3695], ["H", 0.1667, 0.6667, 0.3459], ["H", 0.3333, 0.0, 0.3459], ["H", 0.1667, 0.1667, 0.3459], ["H", 0.3333, 0.5, 0.3459], ["H", 0.5, 0.8333, 0.3459], ["H", 0.5, 0.3333, 0.3459], ["H", 0.6667, 0.6667, 0.3459], ["H", 0.8333, 0.0, 0.3459], ["H", 0.6667, 0.1667, 0.3459], ["H", 0.8333, 0.5, 0.3459], ["H", 0.0, 0.8333, 0.3459], ["H", 0.0, 0.3333, 0.3459], ["Si", 0.0048, 0.505, 0.9997], ["Si", 0.1702, 0.8361, 0.9999], ["Si", 0.9932, 0.9974, 0.9982], ["Si", 0.166, 0.3343, 0.999], ["Si", 0.3375, 0.6721, 0.0021], ["Si", 0.3297, 0.1635, 0.0014], ["Si", 0.4972, 0.5011, 0.0002], ["Si", 0.6644, 0.8341, 0.9998], ["Si", 0.5015, 0.004, 0.9999], ["Si", 0.6652, 0.3388, 0.999], ["Si", 0.8328, 0.6696, 0.9992], ["Si", 0.8331, 0.1712, 0.9997], ["C", 0.1683, 0.6692, 0.0141], ["C", 0.3334, 0.0004, 0.0148], ["C", 0.1623, 0.165, 0.013], ["C", 0.3331, 0.5016, 0.0141], ["C", 0.5027, 0.8379, 0.0146], ["C", 0.4978, 0.3346, 0.0136], ["C", 0.666, 0.6672, 0.0136], ["C", 0.8303, 0.0013, 0.0135], ["C", 0.6666, 0.1726, 0.0134], ["C", 0.835, 0.503, 0.0125], ["C", 0.0004, 0.8339, 0.013], ["C", 0.0013, 0.3373, 0.0135], ["Si", 0.1667, 0.667, 0.0559], ["Si", 0.3332, 0.9998, 0.056], ["Si", 0.1651, 0.1659, 0.0552], ["Si", 0.3332, 0.4999, 0.0558], ["Si", 0.5011, 0.8346, 0.056], ["Si", 0.4998, 0.3336, 0.0556], ["Si", 0.6667, 0.6669, 0.0555], ["Si", 0.8327, 0.0002, 0.0552], ["Si", 0.6666, 0.1679, 0.0553], ["Si", 0.8337, 0.5004, 0.0552], ["Si", 0.0001, 0.8336, 0.0551], ["Si", 0.0004, 0.3341, 0.0554], ["C", 0.1667, 0.5, 0.0695], ["C", 0.3333, 0.8333, 0.0695], ["C", 0.1667, 1.0, 0.0695], ["C", 0.3333, 0.3333, 0.0695], ["C", 0.5, 0.6667, 0.0695], ["C", 0.5, 0.1667, 0.0695], ["C", 0.6667, 0.5, 0.0695], ["C", 0.8333, 0.8333, 0.0695], ["C", 0.6667, 1.0, 0.0695], ["C", 0.8333, 0.3333, 0.0695], ["C", 0.0, 0.6667, 0.0695], ["C", 0.0, 0.1667, 0.0695], ["Si", 0.1667, 0.5, 0.1114], ["Si", 0.3333, 0.8333, 0.1114], ["Si", 0.1667, 1.0, 0.1114], ["Si", 0.3333, 0.3333, 0.1114], ["Si", 0.5, 0.6667, 0.1114], ["Si", 0.5, 0.1667, 0.1114], ["Si", 0.6667, 0.5, 0.1114], ["Si", 0.8333, 0.8333, 0.1114], ["Si", 0.6667, 1.0, 0.1114], ["Si", 0.8333, 0.3333, 0.1114], ["Si", 0.0, 0.6667, 0.1114], ["Si", 0.0, 0.1667, 0.1114], ["C", 0.1667, 0.6667, 0.1254], ["C", 0.3333, 0.0, 0.1254], ["C", 0.1667, 0.1667, 0.1254], ["C", 0.3333, 0.5, 0.1254], ["C", 0.5, 0.8333, 0.1254], ["C", 0.5, 0.3333, 0.1254], ["C", 0.6667, 0.6667, 0.1254], ["C", 0.8333, 0.0, 0.1254], ["C", 0.6667, 0.1667, 0.1254], ["C", 0.8333, 0.5, 0.1254], ["C", 0.0, 0.8333, 0.1254], ["C", 0.0, 0.3333, 0.1254], ["Si", 0.1667, 0.6667, 0.1671], ["Si", 0.3333, 0.0, 0.1671], ["Si", 0.1667, 0.1667, 0.1671], ["Si", 0.3333, 0.5, 0.1671], ["Si", 0.5, 0.8333, 0.1671], ["Si", 0.5, 0.3333, 0.1671], ["Si", 0.6667, 0.6667, 0.1671], ["Si", 0.8333, 0.0, 0.1671], ["Si", 0.6667, 0.1667, 0.1671], ["Si", 0.8333, 0.5, 0.1671], ["Si", 0.0, 0.8333, 0.1671], ["Si", 0.0, 0.3333, 0.1671], ["C", 1.0, 0.5, 0.1809], ["C", 0.1667, 0.8333, 0.1809], ["C", 0.0, 0.0, 0.1809], ["C", 0.1667, 0.3333, 0.1809], ["C", 0.3333, 0.6667, 0.1809], ["C", 0.3333, 0.1667, 0.1809], ["C", 0.5, 0.5, 0.1809], ["C", 0.6667, 0.8333, 0.1809], ["C", 0.5, 1.0, 0.1809], ["C", 0.6667, 0.3333, 0.1809], ["C", 0.8333, 0.6667, 0.1809], ["C", 0.8333, 0.1667, 0.1809], ["Si", 1.0, 0.5, 0.2228], ["Si", 0.1667, 0.8333, 0.2228], ["Si", 0.0, 0.0, 0.2228], ["Si", 0.1667, 0.3333, 0.2228], ["Si", 0.3333, 0.6667, 0.2228], ["Si", 0.3333, 0.1667, 0.2228], ["Si", 0.5, 0.5, 0.2228], ["Si", 0.6667, 0.8333, 0.2228], ["Si", 0.5, 1.0, 0.2228], ["Si", 0.6667, 0.3333, 0.2228], ["Si", 0.8333, 0.6667, 0.2228], ["Si", 0.8333, 0.1667, 0.2228], ["C", 0.1667, 0.6667, 0.2368], ["C", 0.3333, 0.0, 0.2368], ["C", 0.1667, 0.1667, 0.2368], ["C", 0.3333, 0.5, 0.2368], ["C", 0.5, 0.8333, 0.2368], ["C", 0.5, 0.3333, 0.2368], ["C", 0.6667, 0.6667, 0.2368], ["C", 0.8333, 0.0, 0.2368], ["C", 0.6667, 0.1667, 0.2368], ["C", 0.8333, 0.5, 0.2368], ["C", 0.0, 0.8333, 0.2368], ["C", 0.0, 0.3333, 0.2368], ["H", 0.1667, 0.6667, 0.2605], ["H", 0.3333, 0.0, 0.2605], ["H", 0.1667, 0.1667, 0.2605], ["H", 0.3333, 0.5, 0.2605], ["H", 0.5, 0.8333, 0.2605], ["H", 0.5, 0.3333, 0.2605], ["H", 0.6667, 0.6667, 0.2605], ["H", 0.8333, 0.0, 0.2605], ["H", 0.6667, 0.1667, 0.2605], ["H", 0.8333, 0.5, 0.2605], ["H", 0.0, 0.8333, 0.2605], ["H", 0.0, 0.3333, 0.2605], ["O", 0.1428, 0.8771, 0.8662], ["O", 0.998, 0.489, 0.6428], ["Ga", 0.5145, 0.5104, 0.8032], ["O", 0.148, 0.9768, 0.8027], ["O", 0.1315, 0.2421, 0.7516], ["Ga", 0.7662, 0.1499, 0.7886], ["Ga", 0.191, 0.4071, 0.7853], ["O", 0.5937, 0.0153, 0.8041], ["O", 0.6186, 0.6917, 0.9126], ["O", 0.0552, 0.7408, 0.75], ["Ga", 0.359, 0.9998, 0.9411], ["O", 0.6716, 0.6254, 0.7282], ["O", 0.8142, 0.3634, 0.9151], ["O", 0.5051, 0.5918, 0.8442], ["Ga", 0.3293, 0.829, 0.6685], ["Ga", 0.4482, 0.0019, 0.7798], ["Ga", 0.8109, 0.613, 0.8242], ["Ga", 0.1246, 0.8042, 0.7879], ["O", 0.8336, 0.1813, 0.9647], ["O", 0.3164, 0.1628, 0.641], ["O", 0.3292, 0.6855, 0.6429], ["O", 0.4767, 0.914, 0.8622], ["O", 0.8073, 0.1518, 0.7473], ["O", 0.3371, 0.1565, 0.9651], ["O", 0.2491, 0.0615, 0.7443], ["O", 0.6546, 0.2275, 0.8557], ["Ga", 0.7168, 0.7638, 0.7577], ["O", 0.8369, 0.1729, 0.6428], ["Ga", 0.195, 0.3624, 0.9242], ["O", 0.1655, 0.6851, 0.6923], ["O", 0.304, 0.8135, 0.7854], ["O", 0.7587, 0.3157, 0.7909], ["Ga", 0.5015, 0.4507, 0.7313], ["O", 0.3736, 0.1779, 0.8505], ["Ga", 0.284, 0.1787, 0.7797], ["O", 0.0078, 0.9955, 0.643], ["La", 0.4613, 0.7636, 0.8217], ["O", 0.6631, 0.3687, 0.9622], ["O", 0.6697, 0.8558, 0.6425], ["La", 0.3333, 0.6973, 0.7326], ["O", 0.1611, 0.3344, 0.6416], ["Ga", 0.9444, 0.0946, 0.7554], ["O", 0.3584, 0.4861, 0.7161], ["Ga", 0.0486, 0.5406, 0.8336], ["Ga", 0.473, 0.3193, 0.9437], ["Ga", 0.964, 0.7773, 0.886], ["O", 0.207, 0.2596, 0.8062], ["O", 0.435, 0.1503, 0.7957], ["O", 0.8094, 0.7141, 0.8584], ["O", 0.4928, 0.0292, 0.7406], ["Ga", 0.4681, 0.643, 0.9394], ["O", 0.2273, 0.6728, 0.8478], ["O", 0.4848, 0.8563, 0.6941], ["Ga", 0.6787, 0.3302, 0.6824], ["Ga", 0.6462, 0.0034, 0.7236], ["O", 0.8253, 0.6679, 0.9619], ["O", 0.5969, 0.8408, 0.7517], ["O", 0.3478, 0.6841, 0.9658], ["Ga", 0.0719, 0.8987, 0.7309], ["O", 0.9114, 0.9019, 0.905], ["O", 0.4596, 0.1658, 0.9164], ["O", 0.8357, 0.0985, 0.8517], ["O", 0.3072, 0.9895, 0.6871], ["Ga", 0.9207, 0.064, 0.8859], ["Ga", 0.6191, 0.6121, 0.876], ["Ga", 0.425, 0.2616, 0.8855], ["Ga", 0.843, 0.2133, 0.9265], ["O", 0.4992, 0.992, 0.6422], ["O", 0.5023, 0.0077, 0.9643], ["O", 0.9835, 0.6386, 0.8062], ["O", 0.351, 0.3387, 0.9134], ["O", 0.8605, 0.6654, 0.6446], ["O", 0.2165, 0.2063, 0.6899], ["La", 0.9156, 0.459, 0.7433], ["Ga", 0.6575, 0.0098, 0.6658], ["O", 0.6566, 0.3348, 0.6431], ["O", 0.4489, 0.3739, 0.769], ["O", 0.6104, 0.4359, 0.888], ["O", 0.0139, 0.8586, 0.6925], ["O", 0.4813, 0.4838, 0.6447], ["La", 0.7641, 0.7731, 0.6811], ["Ga", 0.8538, 0.5226, 0.9411], ["O", 0.7678, 0.9799, 0.6961], ["O", 0.1271, 0.496, 0.7581], ["O", 0.9666, 0.9753, 0.9629], ["O", 0.5236, 0.312, 0.7083], ["Ga", 0.9989, 0.3281, 0.6612], ["O", 0.191, 0.8375, 0.9636], ["Ga", 0.6597, 0.0643, 0.8682], ["O", 0.0728, 0.1056, 0.8575], ["Ga", 0.3232, 0.3244, 0.6597], ["O", 0.1675, 0.3367, 0.9638], ["O", 0.9741, 0.656, 0.9128], ["O", 0.8462, 0.4969, 0.6951], ["Ga", 0.601, 0.2632, 0.8178], ["O", 0.0159, 0.2418, 0.9079], ["O", 0.2966, 0.8365, 0.9149], ["Ga", 0.1756, 0.3223, 0.7143], ["Ga", 0.7547, 0.3918, 0.879], ["O", 0.7365, 0.0492, 0.9042], ["O", 0.8908, 0.5171, 0.854], ["O", 0.2765, 0.5624, 0.9185], ["Ga", 0.159, 0.9996, 0.666], ["O", 0.0618, 0.3863, 0.8187], ["O", 0.6511, 0.811, 0.9631], ["O", 0.1641, 0.8326, 0.6427], ["O", 0.0155, 0.5287, 0.9622], ["Ga", 0.9995, 0.6376, 0.6701], ["Ga", 0.1956, 0.674, 0.94], ["Ga", 0.1893, 0.0396, 0.8421], ["O", 0.3791, 0.5644, 0.7889], ["Ga", 0.2851, 0.8242, 0.8746], ["O", 0.7047, 0.6793, 0.7942], ["Ga", 0.4081, 0.1113, 0.7167], ["Ga", 0.8122, 0.8292, 0.9411], ["O", 0.9099, 0.9125, 0.7466], ["Ga", 0.017, 0.1914, 0.8282], ["O", 0.4862, 0.4938, 0.9629], ["O", 0.9028, 0.0954, 0.7954], ["O", 0.029, 0.3486, 0.7003], ["O", 0.6279, 0.4451, 0.8229], ["O", 0.6593, 0.155, 0.6928]]}, "structure_after_r2scan": {"lattice_angstrom": [[9.228, 5.328, 0.0], [-9.228, 5.328, 0.0], [0.0, 0.0, 45.198]], "sites_fractional": [["Si", 0.0, 0.4999, 0.6057], ["Si", 0.1656, 0.8313, 0.6057], ["Si", 0.0014, 0.9988, 0.6071], ["Si", 0.1669, 0.3341, 0.6045], ["Si", 0.334, 0.6703, 0.6075], ["Si", 0.3324, 0.1646, 0.6046], ["Si", 0.4975, 0.4973, 0.6081], ["Si", 0.6663, 0.836, 0.6066], ["Si", 0.5005, 0.9978, 0.6061], ["Si", 0.6648, 0.3323, 0.6075], ["Si", 0.839, 0.6654, 0.6081], ["Si", 0.8334, 0.1662, 0.6055], ["C", 0.1656, 0.6656, 0.5923], ["C", 0.3335, 0.9981, 0.5925], ["C", 0.1659, 0.1665, 0.5918], ["C", 0.3343, 0.5019, 0.5931], ["C", 0.5004, 0.8329, 0.5918], ["C", 0.4997, 0.3331, 0.5926], ["C", 0.6681, 0.6658, 0.5953], ["C", 0.8352, 0.0005, 0.5927], ["C", 0.6666, 0.1665, 0.5929], ["C", 0.8328, 0.4983, 0.593], ["C", 0.0001, 0.8325, 0.5924], ["C", 0.9997, 0.3333, 0.5923], ["Si", 0.1664, 0.6665, 0.5507], ["Si", 0.3334, 0.9993, 0.5506], ["Si", 0.1661, 0.1664, 0.5503], ["Si", 0.334, 0.5008, 0.551], ["Si", 0.5, 0.8331, 0.5506], ["Si", 0.5001, 0.3336, 0.5508], ["Si", 0.6668, 0.6662, 0.5517], ["Si", 0.8337, 0.0, 0.5508], ["Si", 0.6664, 0.1664, 0.5509], ["Si", 0.8332, 0.4999, 0.551], ["Si", 0.9997, 0.8329, 0.5508], ["Si", 0.9997, 0.3333, 0.5503], ["C", 0.1667, 0.5, 0.5368], ["C", 0.3333, 0.8333, 0.5368], ["C", 0.1667, 1.0, 0.5368], ["C", 0.3333, 0.3333, 0.5368], ["C", 0.5, 0.6667, 0.5368], ["C", 0.5, 0.1667, 0.5368], ["C", 0.6667, 0.5, 0.5368], ["C", 0.8333, 0.8333, 0.5368], ["C", 0.6667, 1.0, 0.5368], ["C", 0.8333, 0.3333, 0.5368], ["C", 0.0, 0.6667, 0.5368], ["C", 0.0, 0.1667, 0.5368], ["Si", 0.1667, 0.5, 0.4949], ["Si", 0.3333, 0.8333, 0.4949], ["Si", 0.1667, 1.0, 0.4949], ["Si", 0.3333, 0.3333, 0.4949], ["Si", 0.5, 0.6667, 0.4949], ["Si", 0.5, 0.1667, 0.4949], ["Si", 0.6667, 0.5, 0.4949], ["Si", 0.8333, 0.8333, 0.4949], ["Si", 0.6667, 1.0, 0.4949], ["Si", 0.8333, 0.3333, 0.4949], ["Si", 0.0, 0.6667, 0.4949], ["Si", 0.0, 0.1667, 0.4949], ["C", 0.1667, 0.6667, 0.4809], ["C", 0.3333, 0.0, 0.4809], ["C", 0.1667, 0.1667, 0.4809], ["C", 0.3333, 0.5, 0.4809], ["C", 0.5, 0.8333, 0.4809], ["C", 0.5, 0.3333, 0.4809], ["C", 0.6667, 0.6667, 0.4809], ["C", 0.8333, 0.0, 0.4809], ["C", 0.6667, 0.1667, 0.4809], ["C", 0.8333, 0.5, 0.4809], ["C", 0.0, 0.8333, 0.4809], ["C", 0.0, 0.3333, 0.4809], ["Si", 0.1667, 0.6667, 0.4392], ["Si", 0.3333, 0.0, 0.4392], ["Si", 0.1667, 0.1667, 0.4392], ["Si", 0.3333, 0.5, 0.4392], ["Si", 0.5, 0.8333, 0.4392], ["Si", 0.5, 0.3333, 0.4392], ["Si", 0.6667, 0.6667, 0.4392], ["Si", 0.8333, 0.0, 0.4392], ["Si", 0.6667, 0.1667, 0.4392], ["Si", 0.8333, 0.5, 0.4392], ["Si", 0.0, 0.8333, 0.4392], ["Si", 0.0, 0.3333, 0.4392], ["C", 1.0, 0.5, 0.4254], ["C", 0.1667, 0.8333, 0.4254], ["C", 0.0, 0.0, 0.4254], ["C", 0.1667, 0.3333, 0.4254], ["C", 0.3333, 0.6667, 0.4254], ["C", 0.3333, 0.1667, 0.4254], ["C", 0.5, 0.5, 0.4254], ["C", 0.6667, 0.8333, 0.4254], ["C", 0.5, 1.0, 0.4254], ["C", 0.6667, 0.3333, 0.4254], ["C", 0.8333, 0.6667, 0.4254], ["C", 0.8333, 0.1667, 0.4254], ["Si", 1.0, 0.5, 0.3835], ["Si", 0.1667, 0.8333, 0.3835], ["Si", 0.0, 0.0, 0.3835], ["Si", 0.1667, 0.3333, 0.3835], ["Si", 0.3333, 0.6667, 0.3835], ["Si", 0.3333, 0.1667, 0.3835], ["Si", 0.5, 0.5, 0.3835], ["Si", 0.6667, 0.8333, 0.3835], ["Si", 0.5, 1.0, 0.3835], ["Si", 0.6667, 0.3333, 0.3835], ["Si", 0.8333, 0.6667, 0.3835], ["Si", 0.8333, 0.1667, 0.3835], ["C", 0.1667, 0.6667, 0.3695], ["C", 0.3333, 0.0, 0.3695], ["C", 0.1667, 0.1667, 0.3695], ["C", 0.3333, 0.5, 0.3695], ["C", 0.5, 0.8333, 0.3695], ["C", 0.5, 0.3333, 0.3695], ["C", 0.6667, 0.6667, 0.3695], ["C", 0.8333, 0.0, 0.3695], ["C", 0.6667, 0.1667, 0.3695], ["C", 0.8333, 0.5, 0.3695], ["C", 0.0, 0.8333, 0.3695], ["C", 0.0, 0.3333, 0.3695], ["H", 0.1667, 0.6667, 0.3459], ["H", 0.3333, 0.0, 0.3459], ["H", 0.1667, 0.1667, 0.3459], ["H", 0.3333, 0.5, 0.3459], ["H", 0.5, 0.8333, 0.3459], ["H", 0.5, 0.3333, 0.3459], ["H", 0.6667, 0.6667, 0.3459], ["H", 0.8333, 0.0, 0.3459], ["H", 0.6667, 0.1667, 0.3459], ["H", 0.8333, 0.5, 0.3459], ["H", 0.0, 0.8333, 0.3459], ["H", 0.0, 0.3333, 0.3459], ["Si", 0.0037, 0.5026, 0.9998], ["Si", 0.1695, 0.834, 0.0001], ["Si", 0.9952, 0.9975, 0.9987], ["Si", 0.1653, 0.3321, 0.9992], ["Si", 0.3375, 0.6696, 0.0019], ["Si", 0.3291, 0.1614, 0.0016], ["Si", 0.4964, 0.4983, 0.0001], ["Si", 0.6645, 0.8316, 0.9994], ["Si", 0.5007, 0.0016, 0.9997], ["Si", 0.6643, 0.3362, 0.9992], ["Si", 0.8326, 0.6676, 0.9996], ["Si", 0.8323, 0.1686, 0.9997], ["C", 0.1681, 0.6669, 0.014], ["C", 0.3331, 0.9985, 0.0148], ["C", 0.1631, 0.1643, 0.0133], ["C", 0.3326, 0.4998, 0.014], ["C", 0.5026, 0.8359, 0.0143], ["C", 0.4973, 0.3325, 0.0136], ["C", 0.6653, 0.665, 0.0134], ["C", 0.8305, 0.9997, 0.0133], ["C", 0.666, 0.1702, 0.0133], ["C", 0.8342, 0.5008, 0.0126], ["C", 0.0002, 0.8325, 0.0131], ["C", 0.0004, 0.3351, 0.0134], ["Si", 0.1667, 0.6665, 0.0558], ["Si", 0.3331, 0.9994, 0.056], ["Si", 0.1653, 0.1658, 0.0553], ["Si", 0.3332, 0.4996, 0.0557], ["Si", 0.5012, 0.8343, 0.0558], ["Si", 0.4996, 0.3332, 0.0557], ["Si", 0.6664, 0.6664, 0.0555], ["Si", 0.8325, 0.9997, 0.0552], ["Si", 0.6663, 0.1674, 0.0553], ["Si", 0.8336, 0.4998, 0.0553], ["Si", 0.0002, 0.8333, 0.0553], ["Si", 0.0002, 0.3338, 0.0553], ["C", 0.1667, 0.5, 0.0695], ["C", 0.3333, 0.8333, 0.0695], ["C", 0.1667, 1.0, 0.0695], ["C", 0.3333, 0.3333, 0.0695], ["C", 0.5, 0.6667, 0.0695], ["C", 0.5, 0.1667, 0.0695], ["C", 0.6667, 0.5, 0.0695], ["C", 0.8333, 0.8333, 0.0695], ["C", 0.6667, 1.0, 0.0695], ["C", 0.8333, 0.3333, 0.0695], ["C", 0.0, 0.6667, 0.0695], ["C", 0.0, 0.1667, 0.0695], ["Si", 0.1667, 0.5, 0.1114], ["Si", 0.3333, 0.8333, 0.1114], ["Si", 0.1667, 1.0, 0.1114], ["Si", 0.3333, 0.3333, 0.1114], ["Si", 0.5, 0.6667, 0.1114], ["Si", 0.5, 0.1667, 0.1114], ["Si", 0.6667, 0.5, 0.1114], ["Si", 0.8333, 0.8333, 0.1114], ["Si", 0.6667, 1.0, 0.1114], ["Si", 0.8333, 0.3333, 0.1114], ["Si", 0.0, 0.6667, 0.1114], ["Si", 0.0, 0.1667, 0.1114], ["C", 0.1667, 0.6667, 0.1254], ["C", 0.3333, 0.0, 0.1254], ["C", 0.1667, 0.1667, 0.1254], ["C", 0.3333, 0.5, 0.1254], ["C", 0.5, 0.8333, 0.1254], ["C", 0.5, 0.3333, 0.1254], ["C", 0.6667, 0.6667, 0.1254], ["C", 0.8333, 0.0, 0.1254], ["C", 0.6667, 0.1667, 0.1254], ["C", 0.8333, 0.5, 0.1254], ["C", 0.0, 0.8333, 0.1254], ["C", 0.0, 0.3333, 0.1254], ["Si", 0.1667, 0.6667, 0.1671], ["Si", 0.3333, 0.0, 0.1671], ["Si", 0.1667, 0.1667, 0.1671], ["Si", 0.3333, 0.5, 0.1671], ["Si", 0.5, 0.8333, 0.1671], ["Si", 0.5, 0.3333, 0.1671], ["Si", 0.6667, 0.6667, 0.1671], ["Si", 0.8333, 0.0, 0.1671], ["Si", 0.6667, 0.1667, 0.1671], ["Si", 0.8333, 0.5, 0.1671], ["Si", 0.0, 0.8333, 0.1671], ["Si", 0.0, 0.3333, 0.1671], ["C", 1.0, 0.5, 0.1809], ["C", 0.1667, 0.8333, 0.1809], ["C", 0.0, 0.0, 0.1809], ["C", 0.1667, 0.3333, 0.1809], ["C", 0.3333, 0.6667, 0.1809], ["C", 0.3333, 0.1667, 0.1809], ["C", 0.5, 0.5, 0.1809], ["C", 0.6667, 0.8333, 0.1809], ["C", 0.5, 1.0, 0.1809], ["C", 0.6667, 0.3333, 0.1809], ["C", 0.8333, 0.6667, 0.1809], ["C", 0.8333, 0.1667, 0.1809], ["Si", 1.0, 0.5, 0.2228], ["Si", 0.1667, 0.8333, 0.2228], ["Si", 0.0, 0.0, 0.2228], ["Si", 0.1667, 0.3333, 0.2228], ["Si", 0.3333, 0.6667, 0.2228], ["Si", 0.3333, 0.1667, 0.2228], ["Si", 0.5, 0.5, 0.2228], ["Si", 0.6667, 0.8333, 0.2228], ["Si", 0.5, 1.0, 0.2228], ["Si", 0.6667, 0.3333, 0.2228], ["Si", 0.8333, 0.6667, 0.2228], ["Si", 0.8333, 0.1667, 0.2228], ["C", 0.1667, 0.6667, 0.2368], ["C", 0.3333, 0.0, 0.2368], ["C", 0.1667, 0.1667, 0.2368], ["C", 0.3333, 0.5, 0.2368], ["C", 0.5, 0.8333, 0.2368], ["C", 0.5, 0.3333, 0.2368], ["C", 0.6667, 0.6667, 0.2368], ["C", 0.8333, 0.0, 0.2368], ["C", 0.6667, 0.1667, 0.2368], ["C", 0.8333, 0.5, 0.2368], ["C", 0.0, 0.8333, 0.2368], ["C", 0.0, 0.3333, 0.2368], ["H", 0.1667, 0.6667, 0.2605], ["H", 0.3333, 0.0, 0.2605], ["H", 0.1667, 0.1667, 0.2605], ["H", 0.3333, 0.5, 0.2605], ["H", 0.5, 0.8333, 0.2605], ["H", 0.5, 0.3333, 0.2605], ["H", 0.6667, 0.6667, 0.2605], ["H", 0.8333, 0.0, 0.2605], ["H", 0.6667, 0.1667, 0.2605], ["H", 0.8333, 0.5, 0.2605], ["H", 0.0, 0.8333, 0.2605], ["H", 0.0, 0.3333, 0.2605], ["O", 0.1306, 0.8606, 0.8664], ["O", 1.0, 0.4916, 0.643], ["Ga", 0.5108, 0.4964, 0.8019], ["O", 0.1444, 0.9601, 0.8026], ["O", 0.1249, 0.2288, 0.7508], ["Ga", 0.7596, 0.1279, 0.7888], ["Ga", 0.1868, 0.3921, 0.7846], ["O", 0.5869, 0.9919, 0.804], ["O", 0.5986, 0.6758, 0.91], ["O", 0.0507, 0.7257, 0.7494], ["Ga", 0.3529, 0.9904, 0.9415], ["O", 0.6649, 0.6145, 0.7266], ["O", 0.8072, 0.3502, 0.9152], ["O", 0.496, 0.5732, 0.8425], ["Ga", 0.3335, 0.8267, 0.668], ["Ga", 0.4446, 0.9865, 0.7798], ["Ga", 0.804, 0.5974, 0.8235], ["Ga", 0.1184, 0.787, 0.7872], ["O", 0.832, 0.1768, 0.9646], ["O", 0.3185, 0.1608, 0.641], ["O", 0.3322, 0.6842, 0.6427], ["O", 0.4651, 0.8976, 0.8622], ["O", 0.8039, 0.1376, 0.7475], ["O", 0.3347, 0.1516, 0.9653], ["O", 0.2464, 0.049, 0.7439], ["O", 0.6441, 0.2122, 0.8562], ["Ga", 0.7139, 0.7507, 0.7567], ["O", 0.8389, 0.1742, 0.6428], ["Ga", 0.1862, 0.3493, 0.9243], ["O", 0.1699, 0.6816, 0.6921], ["O", 0.2987, 0.7981, 0.7845], ["O", 0.7552, 0.2951, 0.7918], ["Ga", 0.4971, 0.439, 0.7306], ["O", 0.3612, 0.1608, 0.851], ["Ga", 0.2825, 0.1631, 0.7797], ["O", 0.009, 0.9941, 0.6431], ["La", 0.4437, 0.7418, 0.8223], ["O", 0.6607, 0.3654, 0.9622], ["O", 0.6714, 0.8554, 0.6425], ["La", 0.3301, 0.6851, 0.7317], ["O", 0.1624, 0.3342, 0.6418], ["Ga", 0.9403, 0.0787, 0.7547], ["O", 0.3532, 0.4733, 0.7158], ["Ga", 0.0371, 0.5216, 0.833], ["Ga", 0.4677, 0.3118, 0.9436], ["Ga", 0.9494, 0.7643, 0.8853], ["O", 0.2022, 0.2437, 0.8052], ["O", 0.4317, 0.1344, 0.7962], ["O", 0.798, 0.6981, 0.8574], ["O", 0.4942, 0.0234, 0.7409], ["Ga", 0.4623, 0.6319, 0.9386], ["O", 0.2142, 0.6557, 0.8482], ["O", 0.4854, 0.8511, 0.6945], ["Ga", 0.6798, 0.3266, 0.6818], ["Ga", 0.6427, 0.9918, 0.723], ["O", 0.8273, 0.6659, 0.9622], ["O", 0.5958, 0.829, 0.7505], ["O", 0.349, 0.68, 0.9654], ["Ga", 0.0706, 0.8836, 0.73], ["O", 0.9012, 0.8902, 0.9052], ["O", 0.4535, 0.1554, 0.9167], ["O", 0.8259, 0.0844, 0.851], ["O", 0.3089, 0.9849, 0.6867], ["Ga", 0.9112, 0.0515, 0.8854], ["Ga", 0.6064, 0.5943, 0.875], ["Ga", 0.4147, 0.2459, 0.8857], ["Ga", 0.8335, 0.1992, 0.9263], ["O", 0.5024, 0.991, 0.6425], ["O", 0.4998, 0.0033, 0.9641], ["O", 0.9778, 0.6244, 0.8061], ["O", 0.3411, 0.3245, 0.9134], ["O", 0.8589, 0.6647, 0.6445], ["O", 0.2154, 0.1979, 0.6893], ["La", 0.9095, 0.4328, 0.7414], ["Ga", 0.6659, 0.0139, 0.6651], ["O", 0.6568, 0.3332, 0.6429], ["O", 0.4455, 0.3581, 0.768], ["O", 0.6003, 0.4206, 0.8874], ["O", 0.0146, 0.8437, 0.6914], ["O", 0.4812, 0.4816, 0.6448], ["La", 0.7624, 0.7691, 0.6804], ["Ga", 0.8457, 0.5115, 0.9413], ["O", 0.7706, 0.9776, 0.6956], ["O", 0.1233, 0.4823, 0.7577], ["O", 0.9755, 0.9791, 0.9632], ["O", 0.5235, 0.3032, 0.7082], ["Ga", 0.0016, 0.3321, 0.6607], ["O", 0.1892, 0.8325, 0.9637], ["Ga", 0.6491, 0.0487, 0.8678], ["O", 0.0616, 0.0877, 0.857], ["Ga", 0.3227, 0.3206, 0.6593], ["O", 0.1653, 0.3319, 0.9639], ["O", 0.9488, 0.6366, 0.9112], ["O", 0.8487, 0.4921, 0.6949], ["Ga", 0.599, 0.2494, 0.8178], ["O", 0.0074, 0.2272, 0.9079], ["O", 0.2866, 0.824, 0.915], ["Ga", 0.1705, 0.3093, 0.7137], ["Ga", 0.7468, 0.3786, 0.8794], ["O", 0.7278, 0.0364, 0.9038], ["O", 0.8783, 0.4967, 0.8529], ["O", 0.2652, 0.5489, 0.9188], ["Ga", 0.1612, 0.9967, 0.6653], ["O", 0.0582, 0.3712, 0.8183], ["O", 0.6557, 0.8084, 0.9626], ["O", 0.1649, 0.8303, 0.6426], ["O", 0.0122, 0.5256, 0.9621], ["Ga", 0.0031, 0.6432, 0.6705], ["Ga", 0.1945, 0.6643, 0.9409], ["Ga", 0.1795, 0.0218, 0.8419], ["O", 0.3749, 0.5495, 0.7878], ["Ga", 0.2734, 0.8079, 0.8748], ["O", 0.7015, 0.6623, 0.7926], ["Ga", 0.409, 0.103, 0.7168], ["Ga", 0.8229, 0.8307, 0.9432], ["O", 0.9073, 0.8979, 0.7452], ["Ga", 0.0115, 0.1758, 0.8275], ["O", 0.4836, 0.488, 0.9627], ["O", 0.8989, 0.0759, 0.7949], ["O", 0.0273, 0.3419, 0.7], ["O", 0.6219, 0.4295, 0.8217], ["O", 0.6623, 0.1529, 0.6929]]}, "definitions": "The barrier for holes is the channel's valence edge less the insulator's, and that for electrons is the insulator's conduction edge less the channel's. By our own rule, the glass's valence edge passes over one filled level for every 20 anions, which in oxides usually puts it 0.2 to 0.7 eV under the highest, and with nitrogen can put it further. Its conduction edge passes over up to as many empty levels that are spread over fewer than ten atoms.", "run_times": ["r²SCAN and HSE06 on the channel's crystal (8 atoms): 8 s on 16 vCPUs (Intel Xeon).", "melt, quench and vibrations of the glass with PET-MAD, 6 runs (120 atoms): 1,755 to 3,401 s each on 4 vCPUs (AMD EPYC, Intel Xeon).", "r²SCAN relaxation of the glass in the DFT code, 6 runs (120 atoms): 153 to 1,069 s each on 16 vCPUs (AMD EPYC, Intel Xeon).", "levels of the glass in the DFT code, once with HSE06 and twice with dielectric-dependent PBE0, 6 runs (120 atoms): 466 to 1,657 s each on 16 vCPUs (AMD EPYC, Intel Xeon).", "melt and quench of the insulator on the channel with PET-MAD, 10 runs (290 atoms): 1,065 to 2,016 s each on 16 vCPUs (AMD EPYC).", "r²SCAN relaxation of the stack in the DFT code, 10 runs (386 atoms): 234 to 537 s each on 16 vCPUs (Intel Xeon)."]}